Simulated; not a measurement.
{"formula": "NaBC6H3F5", "space_group": "P2_1", "property": "lattice thermal conductivity", "of": {"temperature_K": 300}, "method": {"name": "the phonons' Boltzmann equation with three-phonon, four-phonon and isotope scattering, and wave-like tunnelling between branches, on forces from r²SCAN+rVV10", "program": "The DFT code, phono3py 4.13 and FourPhonon 1.3, with our own scripts for the force constants", "known_error": "Our test against measurement left out runs that failed such a check."}, "notes": ["An element's sites are numbered in the order in which the structure lists them.", "Wavevectors q are in the reciprocal axes of the conventional cell.", "The remaining notes are on the crystal's structure and ground state.", "The gap in r²SCAN+rVV10 is typically 20 to 30% too narrow, by our tests."], "caution": "Some of these results are doubtful; see the notes after them.", "values": {"conductivity_W_per_m_K": null}, "structure": {"cell": {"a": 4.5, "b": 6.14, "c": 12.531, "beta": 89.49}, "sites": [["Na", "2a", 0.2062, 0, 0.4115], ["B", "2a", 0.2924, 0.2337, 0.5954], ["C", "2a", 0.2518, 0.8872, 0.7214], ["C", "2a", 0.3204, 0.5354, 0.1425], ["C", "2a", 0.3299, 0.7601, 0.8084], ["C", "2a", 0.3765, 0.088, 0.6976], ["C", "2a", 0.4109, 0.6548, 0.23], ["C", "2a", 0.451, 0.3344, 0.1234], ["H", "2a", 0.0505, 0.1804, 0.5605], ["H", "2a", 0.2872, 0.4265, 0.6193], ["H", "2a", 0.4818, 0.212, 0.5246], ["F", "2a", 0.0331, 0.8066, 0.6577], ["F", "2a", 0.1119, 0.6101, 0.0774], ["F", "2a", 0.1947, 0.5712, 0.8284], ["F", "2a", 0.2746, 0.8501, 0.2444], ["F", "2a", 0.3685, 0.2152, 0.0404]], "relaxed_in": "r²SCAN+rVV10", "starting_structure": "a measured one from the Crystallography Open Database"}, "ground_state": {"method": "r²SCAN+rVV10", "program": "dft", "energy_above_hull_meV_per_atom": 727, "magnetic_order": "none"}, "notes_on_the_results": {"notes": ["The conductivity isn't settled, since much of the heat would pass by tunnelling between modes, which this method overestimates in a crystal of weakly bound layers, chains or molecules.", "The solution itself came to 0.61 W/(m K), as a mean over directions. That and the figures below may be far off, and count as no values. The force constants were fitted to the forces in 142 randomly displaced supercells, with Born charges found by perturbation theory with r²SCAN.", "By direction, the solution came to 0.57 W/(m K) along a, 0.70 along b and 0.54 along c, and its principal values are 0.45, 0.66 and 0.70. The lowest lies 40° from the normal to a and b. The lowest isn't settled, since much of it is tunnelling between modes, which this method overestimates across weakly bound layers or chains.", "The heat capacity is 1.98 MJ/(m³ K). In displacements as large as classical thermal motion's, the cubic forces are 13% of the harmonic ones. The strongest bonds set that figure, which says little of a loosely held atom. Over all the modes, most of which carry little heat, the phonons' widths are on average 7.8% of their frequencies, and would be 4.4% without four-phonon scattering. Four-phonon collisions make 26% of the scattering of those that carry the heat.", "Half of the heat is carried by phonons below 32 cm⁻¹, and nine tenths below 112, in a spectrum that reaches 2415 and whose widest gap runs from 1657 to 2314. Half is carried by free paths of over 2.9 nm, in modes that hold 1.1% of the heat capacity. Half is carried by phonons that are faster than 1.3 km/s, and half by those that live longer than 2.0 ps. These medians follow whichever modes still carry the heat, so more scattering can raise them.", "By frequency, in steps of 20 cm⁻¹ from zero, the shares of the heat are 20, 41, 16, 6, 5, 2, 2, 2 and 1%, with 4% above 180. By branch, counted from the lowest at each wavevector, the first 6 carry 20, 19, 23, 9, 5 and 5%, and the other 90 together 20%.", "These are the 8 modes with the largest shares of the heat on this mesh of 189 wavevectors, each with its number of equivalent wavevectors, its frequency, speed and lifetime, and their joint share: branch 3 at q = (0, 1/7, 0), ×2, 26 cm⁻¹, 2.9 km/s, 5.8 ps, 5.4%; branch 3 at q = (1/9, 0, 0), ×2, 31 cm⁻¹, 3.6 km/s, 3.0 ps, 4.7%; branch 1 at q = (1/9, 1/7, 0), ×4, 16 cm⁻¹, 1.7 km/s, 6.5 ps, 3.7%; branch 2 at q = (0, 0, 1/3), ×2, 17 cm⁻¹, 1.8 km/s, 6.6 ps, 3.2%; branch 2 at q = (1/9, 0, 0), ×2, 17 cm⁻¹, 2.0 km/s, 6.3 ps, 3.1%; branch 4 at q = (1/9, 1/7, 0), ×4, 39 cm⁻¹, 2.5 km/s, 1.6 ps, 2.1%; branch 4 at q = (1/9, 0, −1/3), ×2, 37 cm⁻¹, 2.5 km/s, 2.7 ps, 1.8%; branch 1 at q = (0, 1/7, 0), ×2, 12 cm⁻¹, 1.8 km/s, 4.7 ps, 1.7%. The modes nearest Γ also stand for the longer waves that the mesh misses, so their shares, and those of the lowest frequencies, depend on the mesh. The four-phonon rates are sampled at random, so the lifetime and share of a mode that is scattered mostly that way can be far off.", "It would be 15% higher without four-phonon scattering, the same with one isotope of each element, and the same by relaxation times, which treat every collision as resisting the flow. Tunnelling between modes gives 69% of it, or 0.42 W/(m K), which is left out of the shares of the heat above. Our own correction for the longest sound waves, which phono3py's mesh samples poorly, gives 5% of the conductivity. In grains of 100 nm, whose walls scatter every phonon, it is 0.60 W/(m K), or 98% as much. That includes 0.42 W/(m K) of tunnelling, which was calculated again with the walls' scattering added to the modes' widths. Of the heat in those grains, tunnelling aside, half is carried below 36 cm⁻¹ and nine tenths below 116, and the lowest three branches carry 60%. Tunnelling isn't calculated again for the mean values without four-phonon scattering and with one isotope of each element, but is held at 0.42 W/(m K).", "By the fitted force constants, the lowest optical mode at Γ is 33 cm⁻¹, moving the atoms mostly along b, with 66% of its kinetic energy on F (28% on F5 and 20% on F2) and 29% on C; and the lowest mode of the waves that double the cell, at q = (0, 0, 1/2), is 16 cm⁻¹, moving the atoms mostly along b, with 52% of its kinetic energy on F (15% on F5 and 12% on F2) and 34% on C. Under 40 cm⁻¹ the fit can be off by tens of cm⁻¹, and can hide a weak instability. A mode can be low because its atoms are heavy, so these shares needn't show which atom is held most loosely.", "At 300 K its phonons are strongly damped. Heat then also shifts their frequencies, which is left out, and can change the value by a third or more. The widths and the four-phonon share may be too high, and the conductivity too low, since the crystal has stiff bonds, with phonons up to 2415 cm⁻¹, and where such bonds swing, as in a molecular ion, this method can overstate four-phonon scattering. Hydrogen's zero-point motion is large, and its effect on the force constants is left out. In our test, r²SCAN gave LiH 1.5 times its measured conductivity, and NaH 3 times a pressed pellet's.", "In its harmonic spectrum, by frozen waves, a mode at Γ or on the zone's boundary is too soft, beside the calculation's noise, to be sure of its frequency or that it's real.", "The remaining notes are on the crystal's structure and ground state.", "Its volume ends 8% smaller than in the measured structure from which it began. The calculation leaves out thermal and zero-point expansion."]}, "run_times": {"this_property": ["Drawing of randomly displaced supercells: 6 s on 4 vCPUs (AMD EPYC).", "r²SCAN+rVV10 single point, 146 runs: from 6 s (96 atoms, 3 k-points) to 39 s (160 atoms, 6 k-points) on 16 vCPUs, summing to 35 min.", "r²SCAN DFPT permittivity and Born charges with their ground state (32 atoms, 30 k-points, further k-points of its own for the field's response): 30 s on 16 vCPUs (Intel Xeon).", "phono3py and FourPhonon, phonon Boltzmann transport with three-phonon scattering and randomly sampled four-phonon processes, after a fit of force constants to given forces (32 atoms, 189 three-phonon q-points): 27 min on 32 vCPUs (Intel Xeon).", "Together these used 24 vCPU-hours."]}}